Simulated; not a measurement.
{"step": "cyclo[CH2CH2CH2CH2CH2CH]* → cyclo[CH2CH2CH2CH2CHCH]* + H*", "face": "Ru(10-15)", "about": "Part of a network of reactions for the thermal atomic layer deposition of Ru on itself. The slab was cut from the crystal at rev-vdW-DF2's lattice (a = 2.711, c = 4.276 Å), and is 7.2 Å thick, with its lowest 50% of atoms held. It has narrow (0001) terraces, between steps of both close-packed sorts. In rev-vdW-DF2's tests of this slab with Cl, CO and an adatom, a finer k-mesh than the energies' moved an energy of adsorption by up to 0.01 eV (0.6%), a wider cell (where the site was the same) by 0.01 eV (0.6%), and more held layers by 0.13 eV (7.0%), where the percentages are of those energies' mean size.", "method": "Plane-wave PAW DFT in our DFT code. rev-vdW-DF2 made the structures and vibrations, from starts that learned potentials proposed, and r²SCAN+rVV10, optB88-vdW and RPBE are single points on those structures. optB88-vdW is close kin to rev-vdW-DF2, so their agreement shows little, and RPBE has no dispersion, so it binds large fragments too weakly. A star marks what is adsorbed. Each fragment is alone in its cell on a clean face, where a film that grows is crowded and rough. Energies are electronic, with no zero-point energy unless they say so. The slab is Ru80, with its lowest 40 atoms held, in a cell of 1.35 nm² by 25 Å, with a dipole correction. Its k-mesh is 2×2 shifted for structures and 3×3 for energies, which are extrapolated from a Gaussian smearing of 0.2 eV. Each energy had a search for lower electronic states. rev-vdW-DF2's also tested for a magnet, and the other methods have spin only where it found one. Wavenumbers are with the slab held still, so by the reduced mass the stretch of a bond to one of its atoms is too low, by up to about half where that atom is much the lighter. Reactants and products are each at their lowest found, and apart, from runs that aren't among those timed here. Atoms count as bonded within 1.22 times the sum of their covalent radii plus 0.1 Å, and hollows of different stacking aren't told apart.", "search": "The learned potential PET-MAD began 18 scans and 40 guesses with the bonds half made, and refined the lowest, which it also tried at 24 other places. Another learned potential climbed from 32 copies of the lowest tops. DFT tried 4 of the lowest paths, and a lower one may exist. Moves between sites and conformers are taken to be faster than the step. One calculator jumped between all these structures, which is the likely cause of any warning on its trajectory's energy.", "known_errors": ["Against 15 barriers of small molecules on Ru, Rh, Ir and NiAl, derived from measurements (three are those of functionals that match molecular beams, one of them RPBE), the mean absolute error was 0.41 eV (46% of the mean size) in rev-vdW-DF2, 0.50 (55%) in r²SCAN+rVV10, 0.35 (39%) in optB88-vdW and 0.16 (18%) in RPBE. On average rev-vdW-DF2 put the 7 from the gas 0.56 eV (77%) too low, the 5 splittings on the surface 0.29 eV (31%) too low and the 3 recombinations 0.28 eV (22%) too high. In rev-vdW-DF2, 29 differences between them of over 0.2 eV (0.87 on average) were 58% off, and 86% had the right sign. So rev-vdW-DF2 missed our pass mark (0.2 eV and 25%, with differences under 50% off and 85% right in sign). RPBE met it. Trends between faces are barely tested. No measured case had a halogen, a precursor or a large ligand, or was on Mo or a silicide.", "A random 162 steps were searched again on PET-MAD alone, about three times as hard and from another seed. In rev-vdW-DF2 its top was over 0.1 eV lower (about 14% of a typical barrier) in 24, and that much higher in 11. Only 10 of the lower ones were converged saddles that lead to the products, and those were at most 0.5 eV lower.", "As a test of the program alone, VASP made r²SCAN+rVV10 single points on the same structures for 1099 steps of smaller fragments without spin. Its barriers differed from our DFT code's by a mean 0.004 eV (0.6% of their mean size), and by at most 0.03."], "outcome": "The top is a saddle that was converged on DFT's forces, with a negative curvature along its mode. DFT relaxations from its two sides gave the structures before and after it. Those could stop at 0.05 eV/Å, so either may be a shelf and no true minimum.", "top_above_the_reactants_eV": {"rev-vdW-DF2": 0.1, "r²SCAN+rVV10": 0.11, "optB88-vdW": 0.14, "RPBE": 0.11, "range": "0.04 eV, 35% of their mean size (0.04 eV without RPBE)"}, "reaction_energy_eV": {"rev-vdW-DF2": -0.59, "r²SCAN+rVV10": -0.64, "optB88-vdW": -0.59, "RPBE": -0.6, "range": "0.05 eV, 8% of their mean size (0.05 eV without RPBE)", "signs": "agree"}, "rates": {"about": "By transition-state theory, at kT/h over the highest in free energy of the top and the two sides, with no tunnelling, diffusion or count of equivalent paths. Where two fragments meet, a constant is per site, and is to be multiplied by both coverages. The adsorbate's atoms vibrate harmonically on a rigid slab, with imaginary modes and those under 50 cm⁻¹ raised to that, which understates the entropy of what is loosely bound.", "°C": [200, 300, 400], "forward": {"rev-vdW-DF2_zero_point_change_to_the_top_eV": -0.09, "rev-vdW-DF2_prefactor_over_the_top_at_300_°C_per_s": "1.2e+13", "log10_rate_constant_per_s": {"rev-vdW-DF2": [12.9, 13.0, 13.0], "r²SCAN+rVV10": [12.8, 12.9, 13.0], "optB88-vdW": [12.5, 12.7, 12.8], "RPBE": [12.8, 12.9, 13.0], "range": [0.4, 0.3, 0.2], "range_without_RPBE": [0.4, 0.3, 0.2]}}, "backward": {"rev-vdW-DF2_zero_point_change_to_the_top_eV": 0.02, "rev-vdW-DF2_prefactor_over_the_top_at_300_°C_per_s": "7.6e+12", "log10_rate_constant_per_s": {"rev-vdW-DF2": [5.3, 6.6, 7.6], "r²SCAN+rVV10": [4.7, 6.1, 7.2], "optB88-vdW": [4.9, 6.4, 7.3], "RPBE": [5.1, 6.5, 7.4], "range": [0.6, 0.5, 0.4], "range_without_RPBE": [0.6, 0.5, 0.4]}}}, "in_rev-vdW-DF2": {"apart": {"cyclo[CH2CH2CH2CH2CH2CH]*": "C to 2 Ru; H to 1 Ru (×2); C to 1 Ru", "cyclo[CH2CH2CH2CH2CHCH]*": "C to 1 Ru; C to 2 Ru", "H*": "H to 2 Ru"}, "along_the_path": {"before": {"eV_against_the_top_on_the_structures_mesh": -0.1, "parting_C3–H4_Å": 1.21, "bonded": "C to 2 Ru; H to 1 Ru (×2); C to 1 Ru"}, "top": {"eV_against_the_top_on_the_structures_mesh": 0.0, "parting_C3–H4_Å": 1.5, "bonded": "C to 2 Ru; H to 1 Ru (×2); C to 1 Ru"}, "after": {"eV_against_the_top_on_the_structures_mesh": -0.41, "parting_C3–H4_Å": 2.4, "bonded": "C to 2 Ru; H to 1 Ru; C to 1 Ru; H to 3 Ru"}}, "at_the_top": {"bonds_to_the_slab_Å": {"C1–Ru(s)": [2.19, 2.38], "H2–Ru(s)": [1.99], "C3–Ru(s)": [2.26], "H4–Ru(s)": [1.71]}, "own_bonds_Å": {"C1–H2": 1.15, "C1–C3": 1.47, "C3–C6": 1.52, "C6–C9": 1.53, "C9–C12": 1.54, "C1–C15": 1.52, "C12–C15": 1.54}, "bader_charge_e": -0.22, "bader_charges_e": {"C1": -0.21, "C3": -0.09, "C6": 0.06, "C9": 0.03, "C12": 0.02, "C15": 0.05}, "work_function_eV": {"clean": 4.87, "with_it": 4.24}, "d_band_centre_of_the_bonded_atoms_when_clean_eV": -1.32, "largest_move_of_a_slab_atom_Å": 0.09, "wavenumbers_cm-1": "799i 38 54 96 119 124 235 262 344 437 471 493 567 681 733 792 854 866 906 948 994 1026 1041 1062 1085 1133 1157 1158 1203 1222 1248 1278 1304 1317 1319 1342 1401 1416 1419 1435 1721 2409 2743 2847 2877 2907 2951 2960 2964 2980 3009", "structure_Å": "C1 0.00 0.00 1.71; H2 0.40 1.07 1.81; C3 1.02 -0.97 2.14; H4 1.49 -1.96 1.11; H5 2.02 -0.56 2.31; C6 0.55 -1.99 3.17; H7 0.44 -1.45 4.13; H8 1.33 -2.75 3.33; C9 -0.77 -2.63 2.77; H10 -0.58 -3.29 1.89; H11 -1.12 -3.30 3.57; C12 -1.86 -1.61 2.40; H13 -2.27 -1.86 1.39; H14 -2.72 -1.67 3.09; C15 -1.37 -0.15 2.36; H16 -2.11 0.48 1.83; H17 -1.30 0.24 3.39; Ru(s) 0.24 1.49 -0.12; Ru(s) 0.54 -1.15 -0.06"}}, "run_times": ["a search for a fragment's poses with the learned potential PET-MAD (97 atoms): 632 s on 16 vCPUs (AMD EPYC).", "a search for a step's saddles with the learned potential PET-MAD (97 atoms): 976 s on 16 vCPUs (AMD EPYC).", "rev-vdW-DF2 search for a saddle and its ends in our DFT code, with the learned potential PET-MAD choosing the steps, 2 runs (97 atoms): 771 to 1,391 s each on 16 vCPUs (Intel Xeon).", "rev-vdW-DF2 relaxation of a slab in our DFT code (80 atoms): 45 s on 16 vCPUs (AMD EPYC).", "rev-vdW-DF2 single point on a slab in our DFT code, with a search for lower electronic states, 3 runs (80 to 97 atoms): 31 to 962 s each on 16 vCPUs (AMD EPYC, Intel Xeon).", "r²SCAN+rVV10 single point on a slab in our DFT code, with a search for lower electronic states, 2 runs (80 to 97 atoms): 170 to 492 s each on 16 vCPUs (AMD EPYC, Intel Xeon).", "optB88-vdW single point on a slab in our DFT code, with a search for lower electronic states, 2 runs (80 to 97 atoms): 45 to 306 s each on 16 vCPUs (AMD EPYC, Intel Xeon).", "RPBE single point on a slab in our DFT code, with a search for lower electronic states, 2 runs (80 to 97 atoms): 39 to 74 s each on 16 vCPUs (AMD EPYC, Intel Xeon).", "searches for saddles and their ends with a learned potential, and not DFT (97 atoms): 27 s on one shared H100.", "rev-vdW-DF2 force constants of an adsorbate by finite differences in our DFT code, 3 runs (97 atoms): 760 to 1,809 s each on 16 vCPUs (AMD EPYC, Intel Xeon)."]}